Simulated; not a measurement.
{"formula": "Hf2ZrN2", "space_group": "R-3m", "property": "electron–phonon coupling and superconductivity", "method": {"name": "Harmonic phonons and their coupling to the electrons by linear response in r²SCAN, without spin–orbit coupling, and then the isotropic Eliashberg equations, with an assumed μ* of 0.13, the conventional value (arXiv:cond-mat/9604124), which we take at the phonons' root mean square energy", "program": "dft", "known_error": "In our tests on 39 superconductors it gave 0.3 to 5.5 times the measured transition temperature, and typically 1.3 times, on 20 its λ was typically 1.5 times the value inferred from experiment, and a few metals that hardly superconduct, or don't, got transitions of up to 12 K."}, "notes": ["The mesh of phonons stands for a supercell 12 Å wide. The electrons' smearing of 0.4 eV, with which the phonons were calculated, can hide a weak charge-density wave. For the sums over the Fermi surface, the phonons and their coupling were interpolated onto a much denser mesh.", "A transition temperature of zero means that none was found down to 0.1 K.", "Our own script gets the gap at 0 K, which is Δ and not 2Δ, from the isotropic transition by Mitrović's fit, the coherence length from that gap, and the penetration depth from λ and the plasma energy, as means over directions for a crystal without defects."], "caution": "Some of these results are doubtful; see the notes after them.", "structure": {"cell": {"a": 3.23, "c": 23.367}, "sites": [["Hf", "6c", 0, 0, 0.221], ["Zr", "3a", 0, 0, 0], ["N", "6c", 0, 0, 0.3903]], "relaxed_in": "r²SCAN", "starting_structure": "a calculated one, made by putting other elements into a structure from the Materials Project or the Crystallography Open Database and relaxing it with the learned potential PET-OMat"}, "values": {"electron_phonon_coupling_lambda": 0.34, "lambda_by_the_element_that_moves": {"Hf": 0.16, "Zr": 0.06, "N": 0.12}, "three_lowest_branches_share_of_lambda_percent": 24, "most_strongly_coupled_share_of_the_zone_that_gives_half_of_lambda_percent": 39, "superconducting_temperature_K": 0.12, "superconducting_temperature_at_other_mu_star_K": {"0.10": 0.4, "0.16": 0}, "superconducting_temperature_anisotropic_K": 0.11, "superconducting_temperature_by_mcmillans_formula_K": 0.14, "superconducting_temperature_by_allen_and_dynes_formula_K": 0.14, "superconducting_gap_meV": 0.018, "london_penetration_depth_nm": 66, "coherence_length_nm": 4400, "sommerfeld_coefficient_with_phonon_enhancement_mJ_per_K2_per_mol_of_formula_units": 4.1, "states_of_both_spins_at_fermi_level_per_eV_per_atom": 0.26, "plasma_energy_eV": 3.5, "root_mean_square_fermi_speed_1e6_m_per_s": 0.5, "coupling_weighted_logarithmic_mean_phonon_energy_meV": 26, "coupling_weighted_root_mean_square_phonon_energy_meV": 38, "lambda_times_mean_square_phonon_energy_meV2": 490, "phonon_energy_below_which_half_of_lambda_lies_meV": 22, "highest_phonon_energy_meV": 65}, "ground_state": {"method": "r²SCAN", "program": "dft", "energy_above_hull_meV_per_atom": 0, "magnetic_order": "none"}, "notes_on_the_results": {"notes": ["The anisotropic transition temperature is from equations that let the gap vary over the Fermi surface, and follow the density of states away from the Fermi level. At a quarter of that temperature, the middle 90% of the states at the Fermi level have gaps of 0.014 to 0.020 meV, a spread of 34% of their mean. With a transition under 1 K, that spread is unsure, and isn't among the values.", "With an eighth of the points on the mesh for the Fermi surface, λ comes out 1% higher, and the transition within 0.1 K. The full mesh's density of states is within 3% of the converged one. The phonons' own mesh wasn't refined. The phonons were calculated directly at none of the wavevectors that would double the primitive cell, so an instability there could be missed."]}, "run_times": {"this_property": ["r²SCAN single point, 2 runs (5 atoms): 7 s (144 k-points) and 20 s (1,350 k-points) on 4 vCPUs (Intel Xeon).", "r²SCAN relaxation (5 atoms, 675 k-points, 3 steps): 16 s on 4 vCPUs (Intel Xeon).", "r²SCAN DFPT electron–phonon coupling with its ground state, Boltzmann resistivity and Eliashberg equations (5 atoms, 675 k-points, 25-point q-mesh, 12,800-point fine k- and q-mesh): 19 min on 60 vCPUs (AMD EPYC).", "Together these used 19 vCPU-hours."]}}